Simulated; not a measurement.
{"formula": "Ti2FeIr", "space_group": "Fm-3m", "property": "magnetic ground state among collinear orders", "method": {"name": "r²SCAN", "program": "dft", "known_error": "On metals of V to Ni other than oxides and halides in our tests, it told rightly whether a magnet has a net moment or is an antiferromagnet in 82 of 96, made strong magnets' net moments 14% too large on average, and gave moments to 13 of 22 that have no magnetic order. Its competing phases and elements may have used any of our builds. Put on one zero, their energies agreed within 0.13 meV per atom in nine of ten, but about one magnetic run in fifty ended in another state."}, "notes": ["The moments are spins alone, and a site's is that within a sphere whose radius is about 0.4 of its atom's shortest bond.", "The values with spin–orbit coupling rest on a further run, with no atom moved and the spins started along c. All the others leave it out.", "The polarisation is averaged over about 0.1 eV.", "Moments that are too large can reverse the polarisation's sign, as they do in iron.", "In our tests r²SCAN made most magnetic metals' net moments too large, a few by over half. A weak moment can be several times too large, and even a large one may not be real."], "caution": "Some of these results are doubtful; see the notes after them.", "structure": {"cell": {"a": 6.106}, "sites": [["Ti", "8c", 0.25, 0.25, 0.25], ["Fe", "4a", 0, 0, 0], ["Ir", "4b", 0.5, 0.5, 0.5]], "relaxed_in": "r²SCAN", "starting_structure": "a calculated one from the Open Quantum Materials Database"}, "values": {"magnetic_order": "ferromagnetic", "kind_of_order_is_decided_in_this_method": true, "net_moment_μB_per_formula_unit": 0.88, "magnetisation_T": 0.18, "site_moments_μB": {"Ti": -0.42, "Fe": 1.97, "Ir": 0.19}, "spin_polarisation_at_fermi_level_percent": 52, "with_spin_orbit": {"sizes_of_spin_moments_μB": {"Ti": 0.42, "Fe": 1.98, "Ir": 0.18}, "net_spin_moment_μB_per_formula_unit": 0.89}, "without_it_on_the_same_k_points": {"sizes_of_spin_moments_μB": {"Ti": 0.42, "Fe": 1.97, "Ir": 0.19}, "net_spin_moment_μB_per_formula_unit": 0.88}, "list_of_orders": [{"order": "parallel spins", "energy_meV_per_magnetic_atom": 0}, {"order": "spins opposed in 2/3 of the Fe–Fe pairs at 4.32 Å and none at 6.11 Å", "energy_meV_per_magnetic_atom": 38}, {"order": "spins opposed in 1/3 of the Fe–Fe pairs at 4.32 Å and 1/3 at 6.11 Å", "energy_meV_per_magnetic_atom": 80}, {"order": "spins opposed in 2/3 of the Fe–Fe pairs at 4.32 Å and 1/3 at 6.11 Å", "energy_meV_per_magnetic_atom": 92}]}, "ground_state": {"method": "r²SCAN", "program": "dft", "energy_above_hull_meV_per_atom": 0}, "notes_on_the_results": {"notes": ["By their coarse meshes of k-points, the list's energies can be several meV off.", "The opposed moments on Ti are too small to count in the order's name, and over 0.5 μB they would make it ferrimagnetic.", "This is the lowest state found from ten collinear starts. The list's distances and energies, per Fe, are from rougher runs with fewer k-points, on the structure relaxed from parallel spins. With the two compared states relaxed and with the full k-points, the best other state lies 38 meV per Fe higher. The list leaves out further states, from +174 up."]}}